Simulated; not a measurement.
{"formula": "Mg8AuSn2", "space_group": "Immm", "property": "Bader charges", "method": {"name": "r²SCAN, with Bader's analysis of the density", "program": "our DFT code", "known_error": "In our tests on over 100 crystals, our DFT code's and VASP's mean charges of an element differed by 0.01 e in the median, and by about 0.3 e at most, in perchlorates, where our DFT code's match a calculation with all the electrons."}, "notes": ["Sites are numbered by element in the order of the structure's list, and are given only where an element's atoms differ by 0.05 e or more.", "A Bader charge is not an oxidation state: in a salt it's usually smaller, and in an alloy it also counts how the atoms share the space.", "Our own script averages the atoms' charges, and gives any maximum of the density on a bond between two like atoms of a non-metal or metalloid to those atoms.", "Electrons between the atoms, as in an electride, count as an atom's unless the density has a maximum there.", "The values leave out spin–orbit coupling."], "structure": {"cell": {"a": 4.926, "b": 6.686, "c": 14.626}, "sites": [["Mg", "4g", 0, 0.234, 0], ["Mg", "4i", 0, 0, 0.1817], ["Mg", "8l", 0, 0.2433, 0.3624], ["Au", "2b", 0, 0.5, 0.5], ["Sn", "4j", 0.5, 0, 0.3206]], "relaxed_in": "r²SCAN", "starting_structure": "a calculated one from the Alexandria database"}, "values": {"mean_charges_e": {"Mg": 1.39, "Au": -4.59, "Sn": -3.28}, "charges_of_unlike_sites_e": {"Mg1": 1.47, "Mg2": 1.18, "Mg3": 1.46}, "mean_basin_volumes_Å3": {"Mg": 8.6, "Au": 59.1, "Sn": 56.5}}, "ground_state": {"method": "r²SCAN", "program": "our DFT code", "energy_above_hull_meV_per_atom": 86, "magnetic_order": "none"}, "notes_on_the_results": {"notes": ["The remaining notes are on the crystal's structure and ground state.", "The crystal's relaxation began in space group C2/m with 11 atoms in the primitive cell, and ended within 0.03 Å of the higher symmetry of space group Immm."]}, "run_times": {"this_property": ["Our DFT code, r²SCAN single point with Bader charges (11 atoms, 384 k-points): 15 s on 16 vCPUs (AMD EPYC)."]}}